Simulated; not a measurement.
{"formula": "BiCuOSe", "space_group": "P4/nmm", "property": "point defect", "of": {"defect": "Se on O's site"}, "method": {"name": "HSE06 supercell at one k-point, with the atoms held where r²SCAN left them after a search in PBEsol, and corrected for its size", "program": "VASP 6.6.1, with our DFT code for the band gap and the permittivities, and pydefect 0.10.1 for the correction"}, "notes": ["Charges from +2 to −2 were calculated, in a supercell of 64 atoms whose images lie 11.1 Å apart. There, at one mean-value k-point, away from Γ, VASP relaxed 15 defect structures with PBEsol, and then, with r²SCAN, the best at each charge that the defect held. A relaxation stops, often at its first step in the second functional, once it is predicted to gain under 4 meV more in the first or 8 meV in the second, and that gain is counted. One that runs out of steps may have up to 50 meV left. The size correction (after Kumagai and Oba) uses a static permittivity of 40 to 136 by axis.", "An electron that might trap itself beside it wasn't sought. Only the nearest neighbours are listed, so longer bonds may be left out.", "The remaining notes are on the crystal's structure and ground state.", "The ground state's two gaps alone don't show whether spin–orbit coupling has inverted the bands.", "r²SCAN puts Cu's and Ag's filled d levels too high, so such a compound's gap is typically 0.6 to 1.1 eV too narrow, and can close.", "With spin–orbit coupling a gap in r²SCAN is usually too narrow, unless the bands are inverted, so it needn't be nearer the real one than the gap without."], "structure": {"origin_choice": 2, "cell": {"a": 3.916, "c": 9.035}, "sites": [["Bi", "2c", 0.25, 0.25, 0.3612], ["Cu", "2a", 0.75, 0.25, 0], ["O", "2b", 0.75, 0.25, 0.5], ["Se", "2c", 0.25, 0.25, 0.8276]], "relaxed_in": "r²SCAN", "starting_structure": "a calculated one from the Materials Project"}, "values": {"host_band_gap_eV": 1.13, "stable_charges": [0], "transition_levels": []}, "ground_state": {"method": "r²SCAN", "program": "our DFT code", "energy_above_hull_meV_per_atom": 0, "magnetic_order": "none"}, "notes_on_the_results": {"notes": ["VASP then ran HSE06 on one of the defect's structures and on the perfect cell, with the atoms held. Those are the states that were stable in r²SCAN or might become so, and the hybrid hasn't tested any other charge. The valence-band top is the perfect cell's highest level, moved by r²SCAN's step from its k-point to the true top, and the gap of 1.1 eV is HSE06's by our DFT code. These values leave out spin–orbit coupling, which narrows the ground state's gap by 0.35 eV.", "The defect is neutral at every Fermi level, with no level found in the gap. No positive state was found to be stable in the gap. No negative state was found to be stable in the gap.", "Counting from the valence-band top, the study from r²SCAN's energies, in the same gap, has no level in the gap.", "At a charge of 0, it has 4 Bi at 2.69 to 2.72 Å and 4 O at 2.84 to 3.00 Å, where O had 4 Bi at 2.33 Å and 4 O at 2.77 Å, and lies 0.3 Å off the site, and one Bi atom has moved 0.7 Å away from the defect's site."], "on_the_method": {"known_error": "This sort of defect wasn't checked systematically, but donors' levels deeper than 0.1 eV were 0.3 eV from measured ones on average, and anion vacancies' 0.5 eV."}}, "run_times": {"this_property": ["Our DFT code, r²SCAN single point (8 atoms, 64 k-points): 7 s on 4 vCPUs (Intel Xeon).", "Our DFT code, r²SCAN single point (8 atoms, 256 k-points): 6 s on 4 vCPUs (Intel Xeon).", "Our DFT code, HSE06 single point with band energies (8 atoms, 147 k-points, bands at 6 k-points): 1.7 min on 16 vCPUs (Intel Xeon).", "Our DFT code, r²SCAN single point with band energies (8 atoms, 128 k-points, bands at 4 k-points): 8 s on 4 vCPUs (Intel Xeon).", "Our DFT code, r²SCAN DFPT Γ-point phonons, permittivity and Born charges with their ground state (8 atoms, 256 k-points, 1,014-point k-mesh for the density and further k-points of its own for the field's response): 2.1 min on 4 vCPUs (AMD EPYC 9R45).", "Our DFT code, r²SCAN DFPT Γ-point phonons with their ground state (8 atoms, 1,152 k-points): 6 s on one H100 GPU.", "pydefect, finite-size charge corrections, 12 runs: 2 to 4 s each on 4 vCPUs (AMD EPYC), summing to 31 s.", "Its runs, timed or not, include those on the perfect crystal, and the semilocal search for the defect's structures."]}}